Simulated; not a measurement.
{"fragment": "Al(CH3)2Cl", "formula": "AlC2H6Cl", "face": "Mo(110)", "about": "Part of a network of reactions for the thermal atomic layer deposition of Mo on itself. The slab was cut from the crystal at rev-vdW-DF2's lattice (a = 3.149 Å), and is 6.7 Å thick, with its lowest 50% of atoms held. In rev-vdW-DF2's tests of this slab with Cl, CO and an adatom, a finer k-mesh than the energies' moved an energy of adsorption by up to 0.03 eV (1.5%), a wider cell (where the site was the same) by 0.02 eV (0.8%), and more held layers by 0.02 eV (0.9%), where the percentages are of those energies' mean size. ", "method": "Plane-wave PAW DFT. rev-vdW-DF2 made the structures and vibrations, from starts that learned potentials proposed, and r²SCAN+rVV10, optB88-vdW and RPBE are single points on those structures. optB88-vdW is close kin to rev-vdW-DF2, so their agreement shows little, and RPBE has no dispersion, so it binds large fragments too weakly. A star marks what is adsorbed. Each fragment is alone in its cell on a clean face, where a film that grows is crowded and rough. Energies are electronic, with no zero-point energy unless they say so. The slab is Mo64, with its lowest 32 atoms held, in a cell of 1.12 nm² by 25 Å, with a dipole correction. Its k-mesh is 2×2 shifted for structures and 3×3 for energies, which are extrapolated from a Gaussian smearing of 0.2 eV. Each energy had a search for lower electronic states. rev-vdW-DF2's also tested for a magnet, and the other methods have spin only where it found one. Free molecules and solids were relaxed in rev-vdW-DF2 too, in cells and meshes of their own, and each method has one cutoff for them and the slab. Atoms count as bonded within 1.22 times the sum of their covalent radii plus 0.1 Å, and hollows of different stacking aren't told apart. Wavenumbers are with the slab held still, so by the reduced mass the stretch of a bond to one of its atoms is too low, by up to about half where that atom is much the lighter.", "search": "The learned potential PET-MAD relaxed 112 starts, which were made by bringing the free molecule down onto the face, and as that could put its centre on the slab, 48 more that were docked. It then tried 64 changes to the lowest. Another learned potential relaxed 144 more starts. DFT relaxed 4 of the proposed structures.", "known_errors": ["Against 9 binding energies of H, O and small molecules on Ru, Rh and Ir, derived from measurements, the mean absolute error was 0.33 eV (29% of the mean size) in rev-vdW-DF2, 0.49 (43%) in r²SCAN+rVV10, 0.33 (29%) in optB88-vdW and 0.29 (25%) in RPBE. In rev-vdW-DF2, all of them were too strong. RPBE's error is mostly that of NH₃ and two alkanes, which it binds too weakly or not at all. In rev-vdW-DF2, 7 differences between them of over 0.2 eV (0.61 on average) were 25% off, and 100% had the right sign. So rev-vdW-DF2 missed our pass mark (0.2 eV and 25%, with differences under 50% off and 85% right in sign). Trends between faces are barely tested. No measured case had a halogen, a precursor or a large ligand, or was on Mo or a compound.", "In all 26 whole reactions that were checked against tabulated enthalpies (of metal halides, carbonyls and RuO₄), all four methods put the way from the gaseous precursor to the film too far uphill, by a mean 1.6 to 1.9 eV a molecule (47% to 57% of the mean size). Their spread doesn't show this error, and how it's shared among the steps is unknown.", "A random 75 early fragments were searched again, about three times as hard and from another seed. In rev-vdW-DF2 that found a state over 0.1 eV lower (3% of a mean formation energy) in 6 of them, by at most 0.8 eV. The larger ones among them had had about 50 to 65 starts on PET-MAD, where later ones have 112."], "first_starts_that_became_something_else_on_PET-MAD": {"Al(CH3)2* + Cl*": 57}, "adsorption_energy_eV": {"reaction": "Al(CH3)2Cl(g) → Al(CH3)2Cl*", "rev-vdW-DF2": -2.02, "r²SCAN+rVV10": -2.31, "optB88-vdW": -1.96, "RPBE": -0.79, "range": "1.52 eV, 86% of their mean size (0.35 eV without RPBE)", "signs": "agree"}, "formation_energy_eV": {"reaction": "Al(solid) + 2 CH4(g) + HCl(g) → Al(CH3)2Cl* + 1.5 H2(g)", "rev-vdW-DF2": -1.87, "r²SCAN+rVV10": -2.09, "optB88-vdW": -2.03, "RPBE": -0.54, "range": "1.55 eV, 95% of their mean size (0.22 eV without RPBE)", "signs": "agree"}, "desorption": {"about": "Whole, by detailed balance with an ideal gas, assuming that every collision sticks with no barrier, on 15 sites a nm². It may react sooner. The adsorbate's atoms vibrate harmonically on a rigid slab, with imaginary modes and those under 50 cm⁻¹ raised to that, which understates the entropy of what is loosely bound.", "°C": [200, 300, 400], "rev-vdW-DF2_zero_point_change_on_adsorbing_eV": -0.01, "free_energy_of_adsorption_at_10_Pa_eV": {"rev-vdW-DF2": [-0.63, -0.34, -0.05], "r²SCAN+rVV10": [-0.92, -0.64, -0.35], "optB88-vdW": [-0.57, -0.28, 0.0], "RPBE": [0.6, 0.88, 1.17]}, "log10_rate_constant_per_s": {"rev-vdW-DF2": [-2.8, 0.9, 3.4], "r²SCAN+rVV10": [-5.9, -1.7, 1.2], "optB88-vdW": [-2.1, 1.4, 3.9], "RPBE": [10.3, 11.7, 12.6], "range": [16.2, 13.4, 11.4], "range_without_RPBE": [3.8, 3.1, 2.7]}}, "in_rev-vdW-DF2": {"bonded": "Al to 3 Mo; Cl to 1 Mo", "bonds_to_the_slab_Å": {"Al1–Mo(s)": [2.72, 2.72, 2.73], "Cl10–Mo(s)": [2.59]}, "own_bonds_Å": {"Al1–C2": 1.99, "Al1–C6": 1.99, "Al1–Cl10": 2.33}, "bader_charge_e": -0.31, "bader_charges_e": {"Al1": 1.9, "C2": -0.76, "C6": -0.76, "Cl10": -0.75}, "work_function_eV": {"clean": 4.84, "with_it": 4.37}, "d_band_centre_of_the_bonded_atoms_when_clean_eV": -0.21, "largest_move_of_a_slab_atom_Å": 0.11, "wavenumbers_cm-1": "61 70 98 142 147 152 165 169 236 237 251 285 524 526 608 627 633 657 1202 1206 1310 1321 1376 1382 2665 2666 2939 2940 3008 3009", "structure_Å": "Al1 0.00 0.00 2.19; C2 -0.41 -1.84 2.82; H3 -1.31 -1.79 3.45; H4 0.45 -2.18 3.41; H5 -0.63 -2.70 2.12; C6 1.60 1.01 2.82; H7 2.21 0.31 3.41; H8 1.24 1.84 3.45; H9 2.34 1.49 2.12; Cl10 -1.89 1.33 2.52; Mo(s) -0.44 -1.67 0.10; Mo(s) -1.35 0.96 0.02; Mo(s) 1.43 0.98 0.10"}, "doubts": ["Some of these results are doubtful; see the notes after them."], "notes_on_the_results": {"doubts": ["In DFT 3 of its 4 starts didn't stay whole, and the lowest of those became Al(CH3)2* + Cl*, so this minimum may be a high and short-lived one, whose energy is no guide to how strongly the face binds it."]}, "run_times": ["a search for a fragment's poses with the learned potential PET-MAD (74 atoms): 514 s on 16 vCPUs (AMD EPYC).", "relaxations with a learned potential, and not DFT (74 atoms): 31 s on one shared H100.", "rev-vdW-DF2 relaxation of a slab, 5 runs (64 to 74 atoms): 29 to 1,440 s each on 16 vCPUs (AMD EPYC, Intel Xeon).", "rev-vdW-DF2 single point on a slab, with a search for lower electronic states, 3 runs (64 to 74 atoms): 20 to 336 s each on 16 vCPUs (AMD EPYC).", "r²SCAN+rVV10 single point on a slab, with a search for lower electronic states, 2 runs (64 to 74 atoms): 166 to 422 s each on 16 vCPUs (AMD EPYC, Intel Xeon).", "optB88-vdW single point on a slab, with a search for lower electronic states, 2 runs (64 to 74 atoms): 41 to 46 s each on 16 vCPUs (AMD EPYC).", "RPBE single point on a slab, with a search for lower electronic states, 2 runs (64 to 74 atoms): 45 to 142 s each on 16 vCPUs (AMD EPYC, Intel Xeon).", "rev-vdW-DF2 force constants of an adsorbate by finite differences in the DFT code, 2 runs (74 atoms): 408 to 1,856 s each on 16 vCPUs (AMD EPYC, Intel Xeon)."]}